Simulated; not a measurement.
{"formula": "Co2ClF3", "space_group": "C2/m", "property": "refractive index and optical absorption", "method": {"name": "r²SCAN+U+rVV10 by independent particles, moved to HSE06's gap, without excitons, local fields, phonons or spin–orbit coupling", "program": "dft", "known_error": "We have no test on magnets, and in our tests on 54 other crystals with direct gaps over 1.2 eV, it missed the refractive index measured below the gap by 3% on average."}, "notes": ["In a magnet one shift for all transitions is crude, and those within an ion's own shell, which colour many such crystals, are missing. Local fields would lower the index and the absorption most for light polarised perpendicular to its layers. In our tests on four layered semiconductors, that index less the one within the layers was 0.2 to 0.6 too high, so a large birefringence may be half the real one, and a small one many times too small or of the wrong sign.", "The onsets share the error of HSE06's gap. In our tests on 44 magnetic insulators of 3d metals, HSE06 missed the measured gap, mostly an edge of absorption, by 0.7 eV on average, and was usually too wide.", "Coordinates of k are in the reciprocal axes of the conventional cell.", "The remaining notes are on the crystal's structure and ground state.", "In our tests on five chlorides and bromides, the gap in r²SCAN with a U was up to 1.5 eV too narrow. We have tested no fluoride, whose gap may be several eV too narrow.", "r²SCAN+U+rVV10 can choose the wrong magnetic order, or give one to a crystal that really has none."], "values": {"refractive_index_at_long_wavelengths": 1.61, "electronic_permittivity": 2.6, "refractive_index_at_589_nm": 1.63, "refractive_index_at_589_nm_by_polarisation": {"perpendicular to the bc plane": 1.59, "along c": 1.64, "along b": 1.65}, "birefringence_at_long_wavelengths": 0.054, "birefringence_at_589_nm": 0.058, "abbe_number": 50, "onset_of_direct_absorption_at_1_per_μm_eV": 4.99, "onset_above_band_gap_eV": 0.25, "onset_of_direct_absorption_at_10_per_μm_eV": 5.96, "direct_absorption_at_589_nm_per_μm": 0, "efficiency_of_an_ideal_solar_cell_0.5_μm_thick_by_direct_absorption_percent": 0.0}, "structure": {"cell": {"a": 11.458, "b": 3.267, "c": 11.004, "beta": 115.79}, "sites": [["Co", "4i", 0.2327, 0, 0.3693], ["Co", "4i", 0.2655, 0, 0.8837], ["Cl", "4i", 0.4129, 0, 0.781], ["F", "4i", 0.1588, 0, 0.9907], ["F", "4i", 0.1697, 0, 0.518], ["F", "4i", 0.3189, 0, 0.2421]], "relaxed_in": "r²SCAN+U+rVV10 (U = 2.3 eV on Co)", "starting_structure": "a calculated one from the Alexandria database"}, "ground_state": {"method": "r²SCAN+U+rVV10", "program": "dft", "energy_above_hull_meV_per_atom": 90, "magnetic_order": "antiferromagnetic"}, "notes_on_the_results": {"notes": ["Every transition is moved up by 1.15 eV, which makes the least direct gap 4.77 eV, as in HSE06. The band gap in HSE06 is 4.74 eV, and without phonons nothing is absorbed between the two.", "The transition across r²SCAN+U+rVV10's least direct gap, at the zone-boundary point k = (1, 0, −0.5), is forbidden or nearly so: its Kane energy 2|p|²/m is under 0.01 eV. No transition at that point up to 3.0 eV higher has a mean Kane energy of 1 eV.", "Some polarisation reaches 1 per μm at 4.97 eV, and at 5.53 eV all of them do, a spread of 0.56 eV. The first polarisation lies along b and the last at 13° from a, 90° apart. In between, the strongest absorption falls back to 1.8 per μm, at 5.22 eV.", "Up to 12 eV, the mean ε₂, smoothed by 0.1 eV, has peaks of 0.40 at 5.9 eV, 1.8 at 7.8 eV and 2.7 at 10.1 eV."]}, "run_times": {"this_property": ["HSE06 single point with band energies (12 atoms, 36 k-points, bands at 6 k-points, spin-polarised): 29 s on 16 vCPUs (AMD EPYC).", "r²SCAN+U+rVV10 single point with independent-particle optics (12 atoms, 240 k-points, 121 bands, k·p interpolation between the k-points, spin-polarised): 2.0 min on 16 vCPUs (Intel Xeon).", "r²SCAN+U+rVV10 single point with independent-particle optics (12 atoms, 240 k-points, 1 k-point for the optics, 43 empty bands, spin-polarised): 2.7 min on 16 vCPUs (Intel Xeon).", "Together these used 83 vCPU-minutes."]}}